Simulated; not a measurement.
{"formula": "YCuTe2", "space_group": "P3m1", "property": "point defect", "of": {"defect": "Zr on Y's site"}, "method": {"name": "HSE06 supercell at one k-point, with the atoms held where r²SCAN+rVV10 left them after a search in PBEsol, and corrected for its size", "program": "VASP 6.6.1, with our DFT code for the band gap and the permittivities, our DFT code for the step to the valence-band top, and pydefect 0.10.1 for the correction", "known_error": "Twenty donors' levels were 0.13 eV from measured ones on average, but the eight deeper than 0.1 eV were 0.3 off and the worst 1.2. Any check of this hybrid's levels against measurement, here or in the notes, used r²SCAN's step from the supercell's highest filled level to the valence-band top. None was repeated with the hybrid's own step, which is used here. That step is calculated in our DFT code, and is taken to be the same in VASP."}, "notes": ["Charges from +1 to −3 were calculated, in a supercell of 48 atoms whose images lie 11.0 Å apart. There, at one mean-value k-point, away from Γ, VASP relaxed 24 defect structures with PBEsol, and then, with r²SCAN+rVV10, the best at each charge that the defect held. A relaxation stops, often at its first step in the second functional, once it is predicted to gain under 4 meV more in the first or 8 meV in the second, and that gain is counted. One that runs out of steps may have up to 50 meV left. The size correction (after Kumagai and Oba) uses a static permittivity of 13.5 to 18.2 by axis.", "Where Zr has a partly filled d or f shell, its levels are less sure, since its structures and spins come from semilocal functionals, and a hybrid too can misplace such a shell.", "Only the nearest neighbours are listed, so longer bonds may be left out.", "The remaining notes are on the crystal's structure and ground state.", "r²SCAN+rVV10 puts Cu's and Ag's filled d levels too high, so such a compound's gap is typically 0.6 to 1.1 eV too narrow, and can close.", "With spin–orbit coupling a gap in r²SCAN+rVV10 is usually too narrow, so it needn't be nearer the real one than the gap without."], "caution": "The crystal's structure or ground state is in some doubt; see the notes after the results.", "values": {"host_band_gap_eV": 1.13, "stable_charges": [1, 0], "transition_levels": [{"charges": "+1/0", "above_valence_band_eV": 0.56, "below_conduction_band_eV": 0.56}]}, "structure": {"cell": {"a": 4.323, "c": 6.856}, "sites": [["Y", "1a", 0, 0, 0], ["Cu", "1b", "1/3", "2/3", 0.3732], ["Te", "1b", "1/3", "2/3", 0.7523], ["Te", "1c", "2/3", "1/3", 0.2771]], "relaxed_in": "r²SCAN+rVV10", "starting_structure": "a calculated one from the Open Quantum Materials Database"}, "ground_state": {"method": "r²SCAN+rVV10", "program": "our DFT code", "energy_above_hull_meV_per_atom": 29, "magnetic_order": "none"}, "notes_on_the_results": {"notes": ["VASP then ran HSE06 on five of the defect's structures and on the perfect cell, with the atoms held. Those are the states that were stable in r²SCAN or might become so, with any other spin that lay lowest in PBEsol but that neither of the two could hold, and the hybrid hasn't tested any other charge. The valence-band top is the perfect cell's highest level, moved by HSE06's own step from its k-point to the true top, and the gap of 1.1 eV is HSE06's by our DFT code. These values leave out spin–orbit coupling, which narrows the ground state's gap by 0.23 eV. The step from the perfect cell's highest filled level to the valence-band top is 0.31 eV, by two HSE06 runs in our DFT code on r²SCAN+rVV10's structures: the perfect supercell at its one k-point, and the crystal's own cell on a k-mesh. Having only one k-point shifts that level, usually downwards through the exact exchange, and counting the step from it cancels that error.", "As the Fermi level rises through the gap, the defect's charge goes from +1 to 0. (+1/0) lies 0.56 eV above the valence-band top and 0.56 eV below the conduction-band bottom. No negative state was found to be stable in the gap (though the crossing (0/−1) lies only 0.08 eV inside the conduction band).", "Counting from the valence-band top, the study from r²SCAN+rVV10's energies, in the same gap, has (+1/0) at 0.68 eV.", "At a charge of +1, it has 6 Te at 2.87 to 3.08 Å and 3 Cu at 3.52 to 3.56 Å, where Y had 6 Te at 3.02 to 3.14 Å and 3 Cu at 3.57 Å. At a charge of 0, with one unpaired electron and 82% of the atoms' spin on one Zr, it has 6 Te at 2.90 to 3.10 Å and 3 Cu at 3.59 to 3.66 Å, where Y had 6 Te at 3.02 to 3.14 Å and 3 Cu at 3.57 Å.", "The remaining notes are on the crystal's structure and ground state.", "Another structure of this formula, one from the Materials Project in space group P2/m, lies 7 meV per atom below the crystal."]}, "run_times": {"this_property": ["Our DFT code, r²SCAN single point, 2 runs (4 atoms): 6 s (108 k-points) and 9 s (450 k-points) on 4 vCPUs (AMD EPYC).", "Our DFT code, r²SCAN single point with band energies, 3 runs (4 atoms, 243 k-points): from 10 s (bands at 12 k-points) to 15 s (bands at 142 k-points) on 4 vCPUs (AMD EPYC), summing to 36 s.", "Our DFT code, HSE06 single point with band energies (4 atoms, 196 k-points, bands at 3 k-points): 43 s on 16 vCPUs (AMD EPYC).", "Our DFT code, HSE06 single point (4 atoms, 196 k-points): 27 s on 16 vCPUs (AMD EPYC).", "Our DFT code, r²SCAN single point with band energies (4 atoms, 240 k-points, bands at 4 k-points): 5 s on 4 vCPUs (AMD EPYC).", "Our DFT code, r²SCAN DFPT Γ-point phonons, permittivity and Born charges with their ground state (4 atoms, 196 k-points, 700-point k-mesh for the density and further k-points of its own for the field's response): 81 s on 4 vCPUs (AMD EPYC).", "pydefect, finite-size charge corrections, 38 runs: 2 to 4 s each on 4 vCPUs, summing to 84 s.", "Our DFT code, HSE06 single point of the perfect supercell for the step to the valence-band top (48 atoms, 1 k-point): 27 s on 16 vCPUs (Intel Xeon).", "Our DFT code, HSE06 single point with band edges for the step to the valence-band top (4 atoms, 196 k-points): 15 s on 16 vCPUs (Intel Xeon).", "Its runs, timed or not, include those on the perfect crystal, and the semilocal search for the defect's structures."]}}